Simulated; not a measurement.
{"formula": "C15H10Br4N2", "space_group": "P-1", "property": "electric field gradients and quadrupole couplings", "method": {"name": "r²SCAN+rVV10", "program": "dft", "known_error": "In our tests on 74 crystals, 83 quadrupole couplings of various elements lay typically 10% from the measured ones, and within 25% four times in five, though small ones can be far off."}, "notes": ["The gradients are for atoms at rest. Vzz is the tensor's principal value of largest size. A coupling is the size of eQVzz/h, for the isotope's tabulated quadrupole moment Q (Stone, IAEA, INDC(NDS)-0833, 2021). A site's number counts its element's sites in the structure's order.", "Our tests had no ²H, and no ¹⁴N in a molecule. Where water or a CH₃, NH₃ or NH₄ group turns, a measured coupling is an average, and can be far smaller.", "The remaining notes are on the crystal's structure and ground state.", "In a crystal of molecules, the gap in r²SCAN+rVV10 was typically 35 to 45% narrower than by G₀W₀ in our tests."], "caution": "Some of these results are doubtful; see the notes after them.", "structure": {"cell": {"a": 8.195, "b": 8.548, "c": 12.178, "alpha": 78.08, "beta": 82.19, "gamma": 71.23}, "sites": [["C", "2i", 0.0328, 0.2694, 0.4756], ["C", "2i", 0.04, 0.326, 0.6605], ["C", "2i", 0.0518, 0.6889, 0.4223], ["C", "2i", 0.0637, 0.7512, 0.6138], ["C", "2i", 0.2103, 0.2444, 0.4591], ["C", "2i", 0.2201, 0.2951, 0.6488], ["C", "2i", 0.2277, 0.9694, 0.2025], ["C", "2i", 0.2541, 0.22, 0.0605], ["C", "2i", 0.2568, 0.0527, 0.084], ["C", "2i", 0.273, 0.2989, 0.9505], ["C", "2i", 0.2841, 0.9665, 0.9945], ["C", "2i", 0.3001, 0.2545, 0.5445], ["C", "2i", 0.3009, 0.2165, 0.8577], ["C", "2i", 0.3077, 0.0465, 0.8851], ["C", "2i", 0.316, 0.3013, 0.7406], ["H", "2i", -0.0043, 0.2798, 0.3022], ["H", "2i", 0.0893, -0.0076, 0.226], ["H", "2i", 0.0656, 0.8812, 0.603], ["H", "2i", 0.1976, 0.6718, 0.6102], ["H", "2i", 0.1908, 0.663, 0.4081], ["H", "2i", 0.234, 0.2898, 0.1285], ["H", "2i", 0.2861, 0.834, 0.2126], ["H", "2i", 0.28, 0.214, 0.3802], ["H", "2i", 0.2904, 0.8353, 0.0105], ["H", "2i", 0.2808, 1.017, 0.2615], ["N", "2i", 0.4212, 0.3923, 0.7154], ["N", "2i", 0.4877, 0.5282, 0.3076], ["Br", "2i", 0.0871, 0.6041, 0.2063], ["Br", "2i", 0.2499, 0.5317, 0.9272], ["Br", "2i", 0.3564, 0.9129, 0.7706], ["Br", "2i", 0.4561, 0.8017, 0.4819]], "relaxed_in": "r²SCAN+rVV10", "starting_structure": "a measured one from the Crystallography Open Database"}, "values": {"sites": {"C1": {"Vzz_1e21_V_per_m2": 2.99, "asymmetry": 0.21}, "C2": {"Vzz_1e21_V_per_m2": -3.14, "asymmetry": 0.72}, "C3": {"Vzz_1e21_V_per_m2": 2.31, "asymmetry": 0.25}, "C4": {"Vzz_1e21_V_per_m2": 0.81, "asymmetry": 0.54}, "C5": {"Vzz_1e21_V_per_m2": 2.25, "asymmetry": 0.25}, "C6": {"Vzz_1e21_V_per_m2": -0.92, "asymmetry": 0.92}, "C7": {"Vzz_1e21_V_per_m2": 0.82, "asymmetry": 0.4}, "C8": {"Vzz_1e21_V_per_m2": 2.24, "asymmetry": 0.25}, "C9": {"Vzz_1e21_V_per_m2": 3.06, "asymmetry": 0.2}, "C10": {"Vzz_1e21_V_per_m2": -3.2, "asymmetry": 0.78}, "C11": {"Vzz_1e21_V_per_m2": 2.2, "asymmetry": 0.26}, "C12": {"Vzz_1e21_V_per_m2": -3.23, "asymmetry": 0.8}, "C13": {"Vzz_1e21_V_per_m2": -0.87, "asymmetry": 0.81}, "C14": {"Vzz_1e21_V_per_m2": -3.16, "asymmetry": 0.79}, "C15": {"Vzz_1e21_V_per_m2": 3.94, "asymmetry": 0.98}, "H1": {"Vzz_1e21_V_per_m2": 2.8, "asymmetry": 0.03, "isotope": "2H", "quadrupole_coupling_size_MHz": 0.194, "highest_NQR_line_MHz": 0.147}, "H2": {"Vzz_1e21_V_per_m2": 2.75, "asymmetry": 0.02, "isotope": "2H", "quadrupole_coupling_size_MHz": 0.19, "highest_NQR_line_MHz": 0.144}, "H3": {"Vzz_1e21_V_per_m2": 2.74, "asymmetry": 0.02, "isotope": "2H", "quadrupole_coupling_size_MHz": 0.189, "highest_NQR_line_MHz": 0.143}, "H4": {"Vzz_1e21_V_per_m2": 2.83, "asymmetry": 0.03, "isotope": "2H", "quadrupole_coupling_size_MHz": 0.196, "highest_NQR_line_MHz": 0.148}, "H5": {"Vzz_1e21_V_per_m2": 2.81, "asymmetry": 0.08, "isotope": "2H", "quadrupole_coupling_size_MHz": 0.194, "highest_NQR_line_MHz": 0.15}, "H6": {"Vzz_1e21_V_per_m2": 2.87, "asymmetry": 0.09, "isotope": "2H", "quadrupole_coupling_size_MHz": 0.198, "highest_NQR_line_MHz": 0.153}, "H7": {"Vzz_1e21_V_per_m2": 2.84, "asymmetry": 0.04, "isotope": "2H", "quadrupole_coupling_size_MHz": 0.196, "highest_NQR_line_MHz": 0.149}, "H8": {"Vzz_1e21_V_per_m2": 2.87, "asymmetry": 0.08, "isotope": "2H", "quadrupole_coupling_size_MHz": 0.198, "highest_NQR_line_MHz": 0.153}, "H9": {"Vzz_1e21_V_per_m2": 2.87, "asymmetry": 0.08, "isotope": "2H", "quadrupole_coupling_size_MHz": 0.198, "highest_NQR_line_MHz": 0.153}, "H10": {"Vzz_1e21_V_per_m2": 2.81, "asymmetry": 0.03, "isotope": "2H", "quadrupole_coupling_size_MHz": 0.194, "highest_NQR_line_MHz": 0.147}, "N1": {"Vzz_1e21_V_per_m2": 2.02, "asymmetry": 0.2, "isotope": "14N", "quadrupole_coupling_size_MHz": 0.998, "highest_NQR_line_MHz": 0.798}, "N2": {"Vzz_1e21_V_per_m2": 10.4, "asymmetry": 0.3, "isotope": "14N", "quadrupole_coupling_size_MHz": 5.12, "highest_NQR_line_MHz": 4.22}, "Br1": {"Vzz_1e21_V_per_m2": 76.1, "asymmetry": 0.15, "Vzz_axis": "towards a neighbouring C", "isotope": "79Br", "quadrupole_coupling_size_MHz": 568, "highest_NQR_line_MHz": 285}, "Br2": {"Vzz_1e21_V_per_m2": 75.3, "asymmetry": 0.12, "Vzz_axis": "towards a neighbouring C", "isotope": "79Br", "quadrupole_coupling_size_MHz": 562, "highest_NQR_line_MHz": 282}, "Br3": {"Vzz_1e21_V_per_m2": 75.4, "asymmetry": 0.15, "Vzz_axis": "towards a neighbouring C", "isotope": "79Br", "quadrupole_coupling_size_MHz": 563, "highest_NQR_line_MHz": 283}, "Br4": {"Vzz_1e21_V_per_m2": 74.9, "asymmetry": 0.13, "Vzz_axis": "towards a neighbouring C", "isotope": "79Br", "quadrupole_coupling_size_MHz": 559, "highest_NQR_line_MHz": 280}}}, "ground_state": {"method": "r²SCAN+rVV10", "program": "dft", "energy_above_hull_meV_per_atom": 356, "magnetic_order": "none"}, "notes_on_the_results": {"notes": ["By Löwdin's projections, Br1's p orbital along the axis of Vzz holds 1.19 electrons, and the two across it 1.94 each on average; Br2's p orbital along the axis of Vzz holds 1.20 electrons, and the two across it 1.94 each on average; Br3's p orbital along the axis of Vzz holds 1.20 electrons, and the two across it 1.94 each on average. These counts move charge from anions to cations, so they compare only between sites with like neighbours, and to about 0.03 electron. In our tests such counts followed large changes of a gradient, but not always those of about 10%.", "Where the asymmetry is near 1, Vzz's sign and axis say little."]}, "run_times": {"this_property": ["r²SCAN+rVV10 single point with electric field gradients (62 atoms, 60 k-points): 48 s on 16 vCPUs (Intel Xeon).", "r²SCAN+rVV10 single point (62 atoms, 60 k-points): 60 s on 16 vCPUs (AMD EPYC).", "Together these used 29 vCPU-minutes."]}}